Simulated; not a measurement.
{"film": "MoSi2", "face": "tetragonal MoSi₂(110)", "precursor": "MoO2Cl2", "co_reactants": ["SiH4", "H2"], "about": "A calculated cycle of thermal atomic layer deposition (ALD), in growth on one face of the film itself, so it says nothing of nucleation on another material. Its values are calculated, and use a measurement only where they say so. The precursor and the process may never have been tried, and volatility wasn't calculated. * marks an adsorbed species, (g) a gas and (s) a solid. Formulas show which atoms are joined, and no multiple bonds.", "caveat": "In rev-vdW-DF2's tests of this slab with Cl, CO and an adatom, a finer k-mesh than the energies' moved an energy of adsorption by up to 0.005 eV (0.2%), a wider cell (where the site was the same) by 0.007 eV (0.3%), and more held layers by 0.04 eV (2.1%), where the percentages are of those energies' mean size. The film is taken to be this form of the crystal, though it may grow in another, or be amorphous.", "series": ["Thermal ALD on tetragonal MoSi₂(110) with SiH4 and then H2, in which the metal's precursor changes", "Thermal ALD on tetragonal MoSi₂(110) from MoO2Cl2, in which the co-reactant changes", "Thermal ALD from MoO2Cl2 and SiH4 and then H2, in which the film or its face changes"], "conditions": "MoO2Cl2 at 10 Pa for 2 s, then SiH4 at 100 Pa for 10 s, then H2 at 100 Pa for 10 s, each followed by 5 s in vacuum.", "method": {"slab": "The slab was cut from the crystal at rev-vdW-DF2's lattice (a = 3.215, c = 7.867 Å), and is 6.8 Å thick, with its lowest 50% of atoms held and Mo and Si outermost. In rev-vdW-DF2 its surface energy is 8% above that of the lowest face that was tried, (112), at chemical potentials midway between those of the film's equilibria with its two neighbouring solids.", "dft": "Plane-wave PAW DFT in our DFT code. Each adsorbed fragment and each step was calculated alone on a slab about 11 to 14 Å wide. Learned potentials proposed poses and paths, and rev-vdW-DF2 gave the structures and the adsorbates' harmonic vibrations. r²SCAN+rVV10, optB88-vdW and RPBE are single points on those. optB88-vdW is close kin to rev-vdW-DF2, so their agreement shows little. RPBE has no dispersion, and can leave a molecule unbound on those structures, which acts as a false barrier to its landing, so its kinetics means little for bulky precursors.", "network": "The steps were listed by rule: the loss of each ligand, the scissions of small fragments, chosen transfers of H and of ligands, and the ways to volatile products. A step outside that list may be faster. A metal complex or silane that any of our cycles doses is taken only in the pose in which it lands, even where a step makes it on the face. Some have a form that is lower by 0.2 to about 2 eV, so such a step can be far too slow.", "rates": "Harmonic transition-state theory, on the adsorbates' own modes less a saddle's lowest, with those under 50 cm⁻¹ raised to that, and ideal gases with their full entropy. There's no tunnelling, and equivalent paths count once. Diffusion and a molecule's landing in its adsorbed state are assumed to have no barrier. An atom joins or leaves a solid, with no barrier, as a bare adatom. On a flat face a lone one usually lies well above the solid, so the last ligand may leave more easily at a real step or island. A metal atom can also do so with one of the face's O, as at a kink, and in a further run with one halogen. Either can give etching, which may or may not be real. Where DFT's layers of a compound film's own elements, or of Al or Zn, gather into islands, atoms also pass straight between those and the solids, which can speed etching as well as growth, though a step's values are a lone adatom's. Other atoms first have to leave theirs.", "simulation": "Our own mean-field rate equations, with 15 sites a nm² and nothing fitted to measurements, ran from the clean face for up to 100 cycles. Residues can go on building up for thousands, so even a growth that isn't marked as still changing may later fall, or stop. By-products never return, one with a metal, Si or B but no C or H leaves no faster than its vapour pressure in that functional allows (where it isn't also a reactant, and the calculated solids and 100 Pa of O2 can make it up; RPBE's is often many powers of ten above the others', and can give false etching), and the face keeps its structure. In a cycle, residues stay on top and block the face, and a solid that their chemical potentials favour is only noted. The precursor was also run by itself, on the steps that all its cycles on this face share, and once more with its metal's carbides, nitrides, oxides and phosphides free to grow and one atomic layer of the film within reach. Any carbon of its own can also become graphite, with no barrier, in a third such run, and in no other. In those three its own O, and its N except on a nitride, are crowded as its other fragments are. No other solid has a surface of its own, so the model can miss the growth of an oxide that ends a real window. The cycles ended sooner only where they repeated exactly, or were very slow to integrate. Any others are marked as still changing if their deposit varied by over 5% plus 0.005 atoms a nm² in the last 30, unless they swing. A swing's mean can depend on the time steps. The metal and each calculated compound of the film's two elements can grow, with no barrier to nucleation or to mixing, though a bare metal atom reaches a compound only through its pure solid, and one atomic layer of the earlier film can react in each cycle, or in the whole of a reactant's run by itself. Many windows rest on that depth. Si or B that nothing takes up stays adsorbed, so its dose limits itself by assumption. Bare foreign adatoms that are under 1e-20 a site name no solid, unless the face also holds islands of them, or bare carbon chains.", "crowding": "A fragment's binding weakens as in DFT's layers of it, or of one with the same two or more atoms other than H, and steeply beyond the densest, which a small cell can make too sharp for a large ligand. Any other, and NH3, is raised by the layer's spreading pressure times its van der Waals footprint, and if it's volatile by at most its binding. Any attraction in DFT's layers is left out, unless single atoms gather into islands. A gas with a calculated vapour pressure counts as volatile above 1e-4 Pa, a sharp switch that can itself start or stop the growth. Only this cycle's own layers lend their curves, so another cycle on this face may crowd the same fragment differently. A molecule that may lie on top of the layer takes almost no room, so one that evaporates slowly can pile up past a layer. A metal complex's saddle is raised as its reactants are, and any other by the mean of its two sides. There are no hydrogen bonds between unlike species, so NH3 and H2O are hindered too much. In 5678 of our rev-vdW-DF2 calculations of a fragment or a saddle in a layer of another, made after this rule was chosen, the mean rise was 0.52 eV, and 0.80 eV by this rule, whose mean error was 0.50 eV (77% of the rises' mean size). 40% of those layers were of O, CO, Cl or F, and 75% on pure metals. A full layer can jam, since a step's products need their whole size in it, which can give a false lack of growth. Growth can be very sensitive to those sizes: making one residue 7% smaller cut one cycle's a hundredfold, and giving fragments that differ only in H their own sizes, in place of one, moved some onsets by over 200 K, in several functionals alike. The model also assumes that H crowds only H, that bare metal atoms crowd only each other, that a co-reactant's own O, N, halogen, Si, B, Al or Zn species crowd only each other (but for O beside a halide or oxide precursor), and that all the rest crowd each other. In DFT's layers those groups do crowd each other. The assumption stands in for a real layer's defects and for reactions on top of it, so the groups' amounts can add up to more than a real face holds. One further run has a single group."}, "checks_against_measurements": ["This model missed our pass mark against published processes (70% of each outcome right, and temperatures within 50 K, better than guessing their median and 75% in order). So did an earlier version, whose cases guided its changes. It ran at its own doses, on flat faces, and is fitted to no case, but wasn't built blind to any. Growth counted, self-limited or not, at any temperature that the paper tried, unless one foreign solid stayed favoured. The figures are rev-vdW-DF2's. Its new cases are too few for a pass. Of 6 processes that grew the metal, it grew it in 3, but all of those are just old cases with one more dose. In 6 that grew an oxide or a nitride, it grew no metal, but nothing else either. For 7 precursors, its temperatures of decomposition were a mean 219 K from the published ones (42% of the absolute temperature; +162 K with its sign), or 120 K (23%; +40 K) if their carbon can become graphite, against 85 K for guessing their median. Many of the published ones are only upper bounds, and one is disputed. On the old cases, which are no test of the changes, it grew the metal in 19 of the 24 that did (RPBE in 4, and rev-vdW-DF2 in 2 if every adsorbate crowds every other), and wrongly in 3 of the 11 that didn't. It was off by 78 K (16%; +58 K) in 18 lowest reported temperatures of growth, against 47 K for guessing, and by 267 K (50%; +255 K) in 8 of decomposition, or 126 K (24%; +37 K) with graphite, against 86 K. Temperatures outside 50 to 650 °C count as those ends, and without graphite 9 of the 15 precursors didn't decompose below 650 °C. Most of the processes that grew the metal burn the ligands of Ru, Rh or Ir, and none confirms the model's growth from a chloride, or of a silicide or an aluminide.", "The model also missed our pass mark on published processes for Co, Cu, Ni, Pt, W and four nitrides, with no silicide or aluminide among them. They were listed beforehand, but the model was then changed after runs on closely related cycles, and a few weren't calculated. In rev-vdW-DF2 it grew the metal in 13 of 15 that did (7 if every adsorbate crowds every other, and 4 in RPBE), though two of those were only a Cu precursor's own decomposition. The count stayed at 13 until more of nitrogen's steps were added, which made it 14, but that came after these results had been seen, so the gain is no test. It grew the metal in just 2 of 12 more that had been set aside as poorer tests. It grew a conducting nitride in 2 of 10 that did, and only from 450 °C. Of 28 that gave an oxide, another nitride or nothing, it wrongly grew the conductor in 11 (4 with that crowding), and nothing in 14. With O₂ or O₃ as the only co-reactant, all 12 processes of Co, Cu, Ni and W really gave oxides, but it gave the metal in 7. It was off by a mean 122 K (23% of the absolute temperature; +89 K with its sign) in 11 lowest reported temperatures of growth, most of all on the nitrides, against 79 K for guessing their median. In 11 temperatures of decomposition, many only bounds and none on Cu or Ni, it was off by 264 K (51%; +264 K), or 135 K (26%; +84 K) with graphite, against 66 K. Those figures count as 650 °C the 2 that didn't grow below that, and the 7 that didn't decompose (1 with graphite).", "Against the tabulated enthalpies of 26 whole reactions of 12 precursors (halides, carbonyls and RuO₄), for each molecule of precursor, the mean absolute error was 1.57 eV (47% of the mean size) in rev-vdW-DF2, 1.59 (47%) in r²SCAN+rVV10, 1.94 (57%) in optB88-vdW and 1.76 (52%) in RPBE. Every one was too far uphill in every method, so the methods' spread doesn't show this error. VASP repeated three of them in all but RPBE, and was a further 0.05 to 0.36 eV uphill (2% to 13% of the error). In rev-vdW-DF2, 93 differences between them of over 0.3 eV (5.1 on average) were 15% off, and 95% had the right sign. So rev-vdW-DF2 missed our pass mark (0.5 eV and 15%). For 3 that burn two precursors' ligands, the mean absolute error was 5.53 eV (8.9% of the mean size) in rev-vdW-DF2, 4.46 (7.1%) in r²SCAN+rVV10, 5.67 (9.1%) in optB88-vdW and 4.88 (7.8%) in RPBE. So rev-vdW-DF2 missed our pass mark (the same).", "Against 15 barriers of small molecules on Ru, Rh, Ir and NiAl, derived from measurements (three are those of functionals that match molecular beams, one of them RPBE), the mean absolute error was 0.41 eV (46% of the mean size) in rev-vdW-DF2, 0.50 (55%) in r²SCAN+rVV10, 0.35 (39%) in optB88-vdW and 0.16 (18%) in RPBE. On average rev-vdW-DF2 put the 7 from the gas 0.56 eV (77%) too low, the 5 splittings on the surface 0.29 eV (31%) too low and the 3 recombinations 0.28 eV (22%) too high. In rev-vdW-DF2, 29 differences between them of over 0.2 eV (0.87 on average) were 58% off, and 86% had the right sign. So rev-vdW-DF2 missed our pass mark (0.2 eV and 25%, with differences under 50% off and 85% right in sign). RPBE met it. Trends between faces are barely tested. No measured case had a halogen, a precursor or a large ligand, or was on Mo or a silicide.", "Against 9 binding energies of H, O and small molecules on Ru, Rh and Ir, derived from measurements, the mean absolute error was 0.33 eV (29% of the mean size) in rev-vdW-DF2, 0.49 (43%) in r²SCAN+rVV10, 0.33 (29%) in optB88-vdW and 0.29 (25%) in RPBE. In rev-vdW-DF2, all of them were too strong. RPBE's error is mostly that of NH₃ and two alkanes, which it binds too weakly or not at all. In rev-vdW-DF2, 7 differences between them of over 0.2 eV (0.61 on average) were 25% off, and 100% had the right sign. So rev-vdW-DF2 missed our pass mark (0.2 eV and 25%, with differences under 50% off and 85% right in sign). Trends between faces are barely tested. No measured case had a halogen, a precursor or a large ligand, or was on Mo or a compound."], "this_network": {"fragments": 45, "steps": {"with a saddle": 65, "with no saddle on their lowest proposed path": 3, "with an estimated top": 4, "dropped, since a fragment of theirs falls apart by itself": 1}, "layers": 9}, "how_steps_are_given": "Each functional's list is the reaction energy and the barrier (electronic, in eV), and log10 of the rate constant per second at 200, 300 and 400 °C. All are for the bare face, and count from reactants that lie apart, so crowding changes them. A rate is the constant times each reactant's coverage, and a landing's is for one site at its dose's pressure. The bonds and the prefactor are rev-vdW-DF2's, and the prefactor goes with the electronic barrier at 300 °C. The lists of fastest steps rank only scissions, chosen transfers and desorption, and not additions or most other reverse steps, which may be faster.", "cycle": {"simulation": "rev-vdW-DF2's at 325 °C", "outcome": "self-limited growth, with solid SiO2 favoured", "its last cycle's balance for each Mo atom, to two figures, without traces but with side reactions, which an endless supply of gas can make huge": "MoO2Cl2(g) + 2.6 SiH4(g) → MoSi2(s) + 0.49 SiCl4(g) + 0.11 SiH3OH(g) + 3.1 H2(g) + 1.9 H2O(g)", "route": "One closed route along that cycle's net flows, for one unit of MoSi2. Others run beside it, so its net reaction needn't be the balance. On balance this route takes up no H2.", "net": {"reaction": "MoO2Cl2(g) + 5/2 SiH4(g) → MoSi2(s) + 1/2 SiCl4(g) + 3 H2(g) + 2 H2O(g)", "electronic energy, and free energy at 200, 300 and 400 °C with each gas at 1 bar, in eV": {"rev-vdW-DF2": [-2.88, -3.52, -3.7, -3.88], "r²SCAN+rVV10": [-3.18, -3.82, -4.0, -4.18], "optB88-vdW": [-2.16, -2.8, -2.97, -3.16], "RPBE": [-2.03, -2.66, -2.84, -3.03]}, "agreement": "The functionals agree on the sign at 300 °C, where they differ by up to 1.16 eV, or 34% of its mean size.", "by_other_methods": {"about": "Enthalpy at 298 K, partly from measurement. The gases and the solid's free atoms are in each method, in Gaussians, with rev-vdW-DF2's vibrations. The atoms condense by their elements' measured enthalpies of sublimation (CRC Handbook, 2000), and a compound forms from its elements in rev-vdW-DF2. It has no spin–orbit coupling, whose lowering of a heavy atom would put deposition further downhill. No rate or simulation uses it. Against the tabulated enthalpies of 12 reductions of gaseous halides and oxides by H₂, the mean absolute error was 0.46 eV (20% of the mean size) in ωB97M-V, 0.55 (23%) in ωB97M(2) and 0.35 (15%) in CCSD(T). So ωB97M-V missed our pass mark (0.5 eV and 15%). On the 26 reactions by which the slabs' methods were checked, the mean absolute error was 0.72 eV (21% of the mean size) in ωB97M-V, 0.85 (25%) in ωB97M(2) and 0.32 (9.4%) in CCSD(T). On the 3 that burn ligands, the mean absolute error was 1.68 eV (2.7% of the mean size) in ωB97M-V, 1.68 (2.7%) in ωB97M(2) and 0.32 (2.1%) in CCSD(T) (on the 1 that gave a value). No scored case had Rh or Ir.", "enthalpy_at_25_°C_eV": {"CCSD(T)": -4.26, "ωB97M-V": -4.54, "ωB97M(2)": -3.56}}}, "doses": [{"dose": "MoO2Cl2", "sum": "MoO2Cl2(g) + 5/2 Si* → MoSi2(s) + 1/2 SiCl4(g) + 2 O*", "steps": [{"step": "MoO2Cl2(g) → MoO2Cl2*", "rev-vdW-DF2": [-3.71, 0.0, 3.8, 3.7, 3.7], "r²SCAN+rVV10": [-3.93, 0.0, 3.8, 3.7, 3.7], "optB88-vdW": [-3.74, 0.0, 3.8, 3.7, 3.7], "RPBE": [-1.93, 0.0, 3.8, 3.7, 3.7]}, {"step": "MoO2Cl2* → MoO2Cl* + Cl*, with no saddle by assumption", "note": "Many starts of MoO2Cl2* fell apart as they relaxed on the learned potential PET-MAD, so the simulation lets it split and rejoin with no saddle, beside any path that has one. DFT didn't test that.", "reaction_energy_eV": {"rev-vdW-DF2": 0.06, "r²SCAN+rVV10": 0.14, "optB88-vdW": 0.08, "RPBE": -0.08}}, {"step": "MoO2Cl* → MoO2* + Cl*", "rev-vdW-DF2": [0.03, 4.3, 5.7, 6.8], "r²SCAN+rVV10": [0.03, 0.91, 3.0, 4.7, 5.9], "optB88-vdW": [0.0, 0.76, 4.6, 6.0, 7.0], "RPBE": [0.0, 0.87, 3.4, 5.0, 6.2], "bonds_at_the_saddle": "Mo–Cl 3.81 Å", "log10_prefactor": 12.7}, {"step": "MoO2* → MoO* + O*", "rev-vdW-DF2": [0.91, 1.41, -2.4, 0.2, 2.0], "r²SCAN+rVV10": [0.89, 1.49, -3.2, -0.5, 1.5], "optB88-vdW": [0.9, 1.4, -2.3, 0.3, 2.1], "RPBE": [0.95, 1.43, -2.7, 0.0, 1.9], "bonds_at_the_saddle": "Mo–O 3.11 Å", "log10_prefactor": 12.6}, {"step": "MoO* → Mo(s) + O*, as at a kink, with no saddle by assumption", "reaction_energy_eV": {"rev-vdW-DF2": -1.71, "r²SCAN+rVV10": -1.83, "optB88-vdW": -1.65, "RPBE": -1.53}}, {"step": "1/2 Mo(s) + Si* → 1/2 MoSi2(s)", "times": "2", "reaction_energy_eV": {"rev-vdW-DF2": -0.36, "r²SCAN+rVV10": -0.43, "optB88-vdW": -0.25, "RPBE": -0.44}}, {"step": "Cl* + Si* → SiCl*", "times": "1/2", "rev-vdW-DF2": [0.42, 7.7, 8.5, 9.1], "r²SCAN+rVV10": [0.35, 0.54, 6.9, 7.9, 8.6], "optB88-vdW": [0.45, 0.48, 7.5, 8.4, 9.0], "RPBE": [0.19, 0.48, 7.5, 8.4, 9.0], "bonds_at_the_saddle": "Si–Cl 2.66 Å", "log10_prefactor": 12.6}, {"step": "SiCl* + Cl* → SiCl2*", "times": "1/2", "rev-vdW-DF2": [0.3, 0.42, 7.6, 8.4, 9.0], "r²SCAN+rVV10": [0.27, 0.44, 7.5, 8.3, 8.9], "optB88-vdW": [0.32, 0.44, 7.5, 8.3, 8.8], "RPBE": [0.35, 0.5, 6.8, 7.7, 8.4], "bonds_at_the_saddle": "Cl–Si 2.73 Å", "log10_prefactor": 12.2}, {"step": "SiCl2* + Cl* → SiCl3*", "times": "1/2", "rev-vdW-DF2": [0.19, 0.24, 10.2, 10.6, 10.9], "r²SCAN+rVV10": [0.36, 0.37, 8.8, 9.5, 10.0], "optB88-vdW": [0.2, 0.2, 10.5, 10.9, 11.2], "RPBE": [0.32, 0.32, 9.3, 10.0, 10.4], "bonds_at_the_saddle": "Si–Cl 2.83 Å", "log10_prefactor": 12.7}, {"step": "SiCl3* + Cl* → SiCl4*", "times": "1/2", "rev-vdW-DF2": [0.75, 4.3, 5.7, 6.7], "r²SCAN+rVV10": [0.47, 0.72, 4.6, 5.9, 6.9], "optB88-vdW": [0.45, 0.73, 4.5, 5.9, 6.9], "RPBE": [0.51, 0.75, 4.3, 5.7, 6.7], "bonds_at_the_saddle": "Si–Cl 4.05 Å", "log10_prefactor": 12.3}, {"step": "SiCl4* → SiCl4(g)", "times": "1/2", "rev-vdW-DF2": [1.82, 1.82, -3.1, 0.2, 2.4], "r²SCAN+rVV10": [1.62, 1.62, -0.9, 1.9, 3.9], "optB88-vdW": [1.85, 1.85, -3.3, -0.1, 2.2], "RPBE": [0.37, 0.37, 12.5, 13.0, 13.1], "log10_prefactor": 16.2}]}, {"dose": "SiH4", "sum": "5/2 SiH4(g) → 5 H2(g) + 5/2 Si*", "steps": [{"step": "SiH4(g) → SiH4*", "times": "5/2", "rev-vdW-DF2": [-1.29, 0.0, 5.2, 5.1, 5.1], "r²SCAN+rVV10": [-1.41, 0.0, 5.2, 5.1, 5.1], "optB88-vdW": [-1.13, 0.0, 5.2, 5.1, 5.1], "RPBE": [-0.62, 0.0, 5.2, 5.1, 5.1]}, {"step": "SiH4* → SiH3* + H*", "times": "5/2", "rev-vdW-DF2": [0.03, 0.03, 12.8, 12.9, 12.9], "r²SCAN+rVV10": [0.13, 0.13, 11.9, 12.3, 12.5], "optB88-vdW": [-0.03, 0.02, 12.8, 12.9, 12.9], "RPBE": [0.02, 0.03, 12.7, 12.8, 12.8], "bonds_at_the_saddle": "Si–H 2.40 Å", "log10_prefactor": 13.1}, {"step": "SiH3* → SiH2* + H*", "times": "5/2", "rev-vdW-DF2": [-0.27, 0.22, 11.5, 11.8, 12.1], "r²SCAN+rVV10": [-0.34, 0.22, 11.4, 11.8, 12.0], "optB88-vdW": [-0.21, 0.26, 11.0, 11.4, 11.7], "RPBE": [-0.18, 0.23, 11.3, 11.7, 12.0], "bonds_at_the_saddle": "Si–H 2.51 Å", "log10_prefactor": 13.7}, {"step": "SiH2* → SiH* + H*", "times": "5/2", "note": "Its top isn't a converged saddle, but is held where a learned potential's was.", "rev-vdW-DF2": [0.09, 0.1, 12.3, 12.4, 12.5], "r²SCAN+rVV10": [0.13, 0.13, 12.1, 12.3, 12.4], "optB88-vdW": [0.07, 0.11, 12.2, 12.3, 12.5], "RPBE": [0.11, 0.11, 12.2, 12.4, 12.5], "log10_prefactor": 13.3}, {"step": "SiH* → Si* + H*", "times": "5/2", "rev-vdW-DF2": [-0.04, 0.19, 11.4, 11.7, 11.9], "r²SCAN+rVV10": [0.05, 0.3, 10.2, 10.7, 11.0], "optB88-vdW": [-0.04, 0.2, 11.3, 11.6, 11.8], "RPBE": [0.06, 0.26, 10.6, 11.1, 11.3], "bonds_at_the_saddle": "Si–H 2.08 Å", "log10_prefactor": 13.3}, {"step": "2 H* → H2*", "times": "5", "rev-vdW-DF2": [-0.14, 0.15, 11.0, 11.3, 11.5], "r²SCAN+rVV10": [-0.21, 0.1, 11.5, 11.7, 11.8], "optB88-vdW": [-0.1, 0.22, 10.3, 10.7, 11.0], "RPBE": [-0.2, 0.11, 11.4, 11.6, 11.8], "bonds_at_the_saddle": "H–H 1.38 Å", "log10_prefactor": 12.6}, {"step": "H2* → H2(g)", "times": "5", "rev-vdW-DF2": [0.61, 0.61, 8.6, 9.6, 10.3], "r²SCAN+rVV10": [0.69, 0.69, 7.7, 8.9, 9.7], "optB88-vdW": [0.55, 0.55, 9.3, 10.1, 10.7], "RPBE": [0.38, 0.38, 11.1, 11.6, 12.0], "log10_prefactor": 15.0}]}, {"dose": "H2", "sum": "2 H2(g) + 2 O* → 2 H2O(g)", "steps": [{"step": "H2(g) → H2*", "times": "2", "rev-vdW-DF2": [-0.61, 0.0, 5.8, 5.7, 5.7], "r²SCAN+rVV10": [-0.69, 0.0, 5.8, 5.7, 5.7], "optB88-vdW": [-0.55, 0.0, 5.8, 5.7, 5.7], "RPBE": [-0.38, 0.0, 5.8, 5.7, 5.7]}, {"step": "H2* → 2 H*", "times": "2", "rev-vdW-DF2": [0.14, 0.29, 10.7, 11.1, 11.4], "r²SCAN+rVV10": [0.21, 0.31, 10.4, 10.9, 11.2], "optB88-vdW": [0.1, 0.32, 10.4, 10.8, 11.2], "RPBE": [0.2, 0.31, 10.5, 10.9, 11.2], "bonds_at_the_saddle": "H–H 1.38 Å", "log10_prefactor": 13.6}, {"step": "H* + O* → OH*", "times": "4", "rev-vdW-DF2": [0.38, 1.12, 0.7, 2.8, 4.2], "r²SCAN+rVV10": [0.36, 1.14, 0.5, 2.6, 4.1], "optB88-vdW": [0.42, 1.19, 0.0, 2.2, 3.7], "RPBE": [0.28, 1.08, 1.3, 3.2, 4.6], "bonds_at_the_saddle": "O–H 1.36 Å", "log10_prefactor": 12.7}, {"step": "2 OH* → H2O* + O*", "times": "2", "rev-vdW-DF2": [-0.01, 0.25, 11.5, 11.7, 12.0], "r²SCAN+rVV10": [-0.01, 0.29, 11.1, 11.4, 11.7], "optB88-vdW": [0.0, 0.26, 11.4, 11.7, 11.9], "RPBE": [-0.09, 0.25, 11.5, 11.8, 12.0], "bonds_at_the_saddle": "O–H 1.30 Å, H–O 1.16 Å", "log10_prefactor": 14.0}, {"step": "H2O* → H2O(g)", "times": "2", "rev-vdW-DF2": [0.72, 0.72, 8.1, 9.3, 10.0], "r²SCAN+rVV10": [0.81, 0.81, 7.2, 8.5, 9.4], "optB88-vdW": [0.72, 0.72, 8.1, 9.3, 10.0], "RPBE": [0.31, 0.31, 12.5, 12.9, 13.1], "log10_prefactor": 15.6}]}]}, "competing_reactions": {"fastest_steps_of_each_reactant_and_ligand": {"MoO2Cl2*": [{"step": "MoO2Cl2* → MoO2Cl* + Cl*, with no saddle by assumption", "values": "as above"}, {"step": "MoO2Cl2* → MoO2Cl* + Cl*", "rev-vdW-DF2": [0.06, 0.29, 10.2, 10.8, 11.1], "r²SCAN+rVV10": [0.14, 0.37, 9.3, 10.0, 10.5], "optB88-vdW": [0.08, 0.31, 10.0, 10.5, 10.9], "RPBE": [-0.08, 0.27, 10.5, 10.9, 11.3], "bonds_at_the_saddle": "Mo–Cl 3.23 Å", "log10_prefactor": 13.3}, {"step": "MoO2Cl2* → MoOCl2* + O*", "rev-vdW-DF2": [-0.3, 0.36, 9.5, 10.1, 10.6], "r²SCAN+rVV10": [-0.39, 0.31, 9.9, 10.5, 10.9], "optB88-vdW": [-0.31, 0.41, 8.9, 9.6, 10.1], "RPBE": [-0.09, 0.4, 9.0, 9.7, 10.2], "bonds_at_the_saddle": "Mo–O 2.28 Å", "log10_prefactor": 13.2}, {"step": "MoO2Cl2* → MoO2Cl2(g)", "rev-vdW-DF2": [3.71, 3.71, -20.1, -13.4, -8.7], "r²SCAN+rVV10": [3.93, 3.93, -22.6, -15.4, -10.4], "optB88-vdW": [3.74, 3.74, -20.5, -13.7, -9.0], "RPBE": [1.93, 1.93, -1.2, 2.2, 4.6], "log10_prefactor": 19.2}], "SiH4*": [{"step": "SiH4* → SiH3* + H*", "values": "as above"}, {"step": "SiH4* → SiH4(g)", "rev-vdW-DF2": [1.29, 1.29, 1.9, 4.3, 5.9], "r²SCAN+rVV10": [1.41, 1.41, 0.6, 3.2, 5.0], "optB88-vdW": [1.13, 1.13, 3.5, 5.6, 7.1], "RPBE": [0.62, 0.62, 9.0, 10.2, 10.9], "log10_prefactor": 15.6}, {"step": "SiH4* + Cl* → SiH3* + HCl*", "rev-vdW-DF2": [1.2, 1.2, 0.2, 2.4, 3.9], "r²SCAN+rVV10": [1.29, 1.29, -0.7, 1.7, 3.4], "optB88-vdW": [1.21, 1.21, 0.0, 2.2, 3.7], "RPBE": [1.12, 1.12, 0.5, 2.6, 4.1], "bonds_at_the_saddle": "Si–H 2.38 Å, H–Cl 1.34 Å", "log10_prefactor": 12.9}], "H2*": [{"step": "H2* → 2 H*", "values": "as above"}, {"step": "H2* → H2(g)", "values": "as above"}, {"step": "H2* + O* → OH* + H*", "rev-vdW-DF2": [0.53, 1.05, 1.7, 3.5, 4.8], "r²SCAN+rVV10": [0.57, 1.11, 1.0, 3.0, 4.4], "optB88-vdW": [0.52, 1.07, 1.5, 3.3, 4.6], "RPBE": [0.48, 1.04, 1.7, 3.6, 4.8], "bonds_at_the_saddle": "H–H 1.03 Å, H–O 1.33 Å", "log10_prefactor": 12.7}]}, "the_precursor_alone": {"about": "One dose and purge of the precursor on the clean face at 400 °C, in rev-vdW-DF2's simulation.", "gases_given_off_less_taken_up_per_nm2": {"MoO2Cl2(g)": -9.1, "SiCl4(g)": 4.1, "MoOCl3(g)": 0.54}, "left_on_each_nm2": {"O*": 17, "SiO*": 0.75}, "doubt": "For its gases to leave at 400 °C, the model's crowding has to weaken their binding: MoOCl3's by at least 1.8 eV. On a real face they may stay, or react in another way.", "one_of_its_routes": "1/2 MoSi2(s) + MoO2Cl2(g) → 1/2 Mo3Si(s) + 1/2 SiCl4(g) + 2 O*", "steps": [{"step": "MoO2Cl2(g) → MoO2Cl2*", "values": "as above"}, {"step": "MoO2Cl2* → MoO2Cl* + Cl*, with no saddle by assumption", "values": "as above"}, {"step": "MoO2Cl* → MoO2* + Cl*", "values": "as above"}, {"step": "MoO2* → MoO* + O*", "values": "as above"}, {"step": "MoO* → Mo(s) + O*, as at a kink, with no saddle by assumption", "values": "as above"}, {"step": "3/5 MoSi2(s) → 1/5 Mo3Si(s) + Si*", "times": "5/6", "reaction_energy_eV": {"rev-vdW-DF2": 0.26, "r²SCAN+rVV10": 0.3, "optB88-vdW": 0.15, "RPBE": 0.34}}, {"step": "5/3 Mo(s) + Si* → 1/3 Mo5Si3(s)", "times": "3/5", "reaction_energy_eV": {"rev-vdW-DF2": -0.68, "optB88-vdW": -0.56, "RPBE": -0.77}}, {"step": "3/4 Mo5Si3(s) → 5/4 Mo3Si(s) + Si*", "times": "4/15", "reaction_energy_eV": {"rev-vdW-DF2": 0.4, "r²SCAN+rVV10": 0.45, "optB88-vdW": 0.32, "RPBE": 0.5}}, {"step": "Cl* + Si* → SiCl*", "times": "1/2", "values": "as above"}, {"step": "SiCl* + Cl* → SiCl2*", "times": "1/2", "values": "as above"}, {"step": "SiCl2* + Cl* → SiCl3*", "times": "1/2", "values": "as above"}, {"step": "SiCl3* + Cl* → SiCl4*", "times": "1/2", "values": "as above"}, {"step": "SiCl4* → SiCl4(g)", "times": "1/2", "values": "as above"}]}, "by_thermodynamics": {"about": "Each reactant's most favourable overall reaction by itself or with the film, whatever its rate, among the calculated solids and this network's gases, by rev-vdW-DF2's free energy at 300 °C.", "MoO2Cl2": {"reaction": "3/2 MoSi2(s) + MoO2Cl2(g) → 1/2 Mo5Si3(s) + SiO2(s) + 1/2 SiCl4(g)", "electronic energy, and free energy at 200, 300 and 400 °C with each gas at 1 bar, in eV": {"rev-vdW-DF2": [-4.23, -3.56, -3.43, -3.3], "r²SCAN+rVV10": [-4.87, -4.19, -4.06, -3.94], "optB88-vdW": [-4.54, -3.86, -3.73, -3.61], "RPBE": [-3.18, -2.5, -2.37, -2.25]}, "agreement": "The functionals agree on the sign at 300 °C, where they differ by up to 1.69 eV, or 50% of its mean size."}, "SiH4": {"reaction": "SiH4(g) → Si(s) + 2 H2(g)", "electronic energy, and free energy at 200, 300 and 400 °C with each gas at 1 bar, in eV": {"rev-vdW-DF2": [-0.24, -0.74, -0.84, -0.94], "r²SCAN+rVV10": [-0.18, -0.69, -0.78, -0.88], "optB88-vdW": [-0.2, -0.7, -0.8, -0.9], "RPBE": [0.0, -0.51, -0.6, -0.7]}, "agreement": "The functionals agree on the sign at 300 °C, where they differ by up to 0.24 eV, or 32% of its mean size."}, "H2": "none"}, "decomposition_in_the_gas": {"method": "Single points in Gaussian bases in our DFT code, on PBE0-D3(BJ) structures, for the single steps that a search with the learned potential OrbMol-v2 found likeliest. Saddles have transition-state theory's rates, and bonds that break without one a ceiling, from rejoining at every collision. The rates are for 10 Pa of the vapour in 100 Pa of N2, and are forward ones alone, so less is lost where the products rejoin. Surfaces, chains and routes of several steps aren't counted, and can be far faster. Against 5 measured rates of silanes' and aluminium alkyls' eliminations at high pressure, the rates were off by a mean factor of 18.1 in ωB97M-V, 19.8 in PBE0-D3(BJ) and 86.0 in r²SCAN-D4. As free-energy barriers, in ωB97M-V, 8 differences between them of over 0.2 eV (0.68 on average) were 29% off, and 100% had the right sign. So ωB97M-V missed our pass mark (tenfold, with differences under 50% off and 85% right in sign). No transition metal's rate was checked, nor the slowing at low pressure. These rates aren't in the simulation.", "MoO2Cl2": {"fastest_at_400_°C": "MoO2Cl2 → MoO2Cl + Cl", "log10 of a ceiling on the calculated channels' forward rate per second at 200, 300 and 400 °C": {"ωB97M-V": [-27.8, -20.4, -15.4], "PBE0-D3(BJ)": [-28.8, -21.3, -16.1], "r²SCAN-D4": [-30.6, -22.7, -17.2], "ωB97M(2)": [-29.0, -21.4, -16.2], "CCSD(T)": [-27.8, -20.5, -15.4]}}, "SiH4": {"fastest_at_400_°C": "SiH4 → SiH2 + H2", "doubts": ["This molecule is one of the check's. At 837 °C and high pressure, ωB97M-V's rate for single molecules is 7.4 times too slow."], "log10 of the calculated channels' forward rate per second at 200, 300 and 400 °C": {"ωB97M-V": [-13.9, -9.4, -6.3], "PBE0-D3(BJ)": [-14.8, -10.2, -6.9], "r²SCAN-D4": [-15.2, -10.5, -7.2], "ωB97M(2)": [-14.9, -10.2, -7.0], "CCSD(T)": [-14.4, -9.8, -6.7]}}, "H2": {"fastest_at_400_°C": "H2 → 2 H", "log10 of a ceiling on the calculated channels' forward rate per second at 200, 300 and 400 °C": {"ωB97M-V": [-39.8, -31.6, -25.8], "PBE0-D3(BJ)": [-38.0, -30.1, -24.5], "r²SCAN-D4": [-39.4, -31.3, -25.6], "ωB97M(2)": [-39.8, -31.6, -25.8], "CCSD(T)": [-40.2, -31.9, -26.1]}}}}, "simulated_growth": {"about": "Simulated every 25 °C. Growth is the metal's atoms a nm² in the last cycle, and counts from 0.15. It's unlimited, as in chemical vapour deposition, if it's over 30 or if a dose of the precursor by itself still deposits over a quarter as much after 200 to 1,900 s of it, on the shared steps, which lack any traps or routes that this cycle's add. That deposit may then still be changing, by tenfold or more. What one reactant deposits otherwise is named at about that share, and etching is a net loss of the metal. Such rates assume an endless supply of gas. Self-limited growth needn't be saturated, since the cycle may clear the residues that stop a reactant by itself. A window is where growth is self-limited, the metal's share of the deposit is within 9 at.% of the film's, the precursor doesn't go on depositing with its residues, and no foreign solid is named. One is named only if it's favoured at the end of every dose (in unlimited growth, of the precursor's), among the elements and the incomplete set of compounds, nearly all binary, that were calculated. The face also has to hold over one atom a nm² of each of its foreign elements, even if only in whole ligands, so a solid may be favoured within a window too. Of several, the one that gains most for each of its atoms is named, though another may be more stable. Where the cycles swing, and no solid passes that test in all of them, one that passes it in over half of them is named. All four functionals put every checked deposition from a halide, a carbonyl or RuO4 too far uphill, by about half of its enthalpy's mean size, so a lack of growth, or etching, may be false even where they agree.", "doubt": "MoO2Cl or SiO leaves as fast as its vapour pressure in the model allows at 450 and 550 to 650 °C in rev-vdW-DF2; 500 to 525 °C in r²SCAN+rVV10; 500 and 550 to 650 °C in optB88-vdW; 425 to 550 °C in RPBE. That rate is an upper bound, and the pressure can be several powers of ten off, so any etching, onset or end of growth there is unsure. In rev-vdW-DF2 at 400 °C a dose converts or removes nearly all of the main solid in the one layer within reach, so with a deeper reach it might go on.", "rev-vdW-DF2": {"outcomes": {"50 to 200 °C": "no growth of MoSi2, with solid SiO2 favoured", "225 to 375 °C": "self-limited growth, with solid SiO2 favoured", "400 to 600 °C": "self-limited growth, with solid SiO2 favoured; a dose converts or removes nearly all of the main solid within reach, so the amounts may depend on that assumed depth", "625 to 650 °C": "self-limited growth; a dose converts or removes nearly all of the main solid within reach, so the amounts may depend on that assumed depth"}, "°C": [100, 150, 200, 250, 300, 350, 400], "Mo in a cycle": [0, 0.0084, 0.09, 0.66, 2.1, 4.8, 7.7], "Si in a cycle": [0, 0.017, 0.18, 1.3, 4.3, 9.7, 16], "Mo from the precursor alone": [0, 0, 0.017, 0.01, 0, 0, 0], "still_changing_in_the_last_cycle": "175 °C", "earlier_cycles_that_did_grow_where_the_last_doesn't,_if_ten_or_more": {"200 °C": 26}, "at_200_°C_where_the_cycles_give_no_growth": {"left_on_each_nm2": {"Si*": 14, "O*": 13, "MoO2*": 0.86}, "most_limiting_step": "2 OH* → H2O* + O*, in the dose and purge of H2. Its barrier on the bare face is 0.25 eV. Made ten times faster both ways, it raises the growth a few cycles later from 0.09 to 0.23, the most of 11 tried that pile up no residue. Over the last 20 of 200 more cycles the mean growth is 0.27 with that haste, and 0.09 without."}}, "r²SCAN+rVV10": {"outcomes": {"50 to 275 °C": "no growth of MoSi2, with solid SiO2 favoured", "300 to 325 °C": "self-limited growth, with solid SiO2 favoured", "350 to 375 °C": "no growth of MoSi2, with solid SiO2 favoured", "400 to 650 °C": "self-limited growth, with solid SiO2 favoured"}, "°C": [100, 150, 200, 250, 300, 350, 400], "Mo in a cycle": [0, 0, 0.021, 0.06, 0.24, 0, 0.87], "Si in a cycle": [0, 0, 0.041, 0.12, 0.48, 0, 1.7], "Mo from the precursor alone": [0, 0, 0.01, 0.026, 0, 0, 0], "still_changing_in_the_last_cycle": "200 °C", "earlier_cycles_that_did_grow_where_the_last_doesn't,_if_ten_or_more": {"225 °C": 11}, "where_the_layer_swings_from_cycle_to_cycle_so_that_the_last_ones'_mean_is_given": "425 to 475 °C", "at_275_°C_where_the_cycles_give_no_growth": {"left_on_each_nm2": {"O*": 16, "Si*": 14}, "most_limiting_step": "2 OH* → H2O* + O*, in the dose and purge of H2. Its barrier on the bare face is 0.29 eV. Made ten times faster both ways, it raises the growth a few cycles later from 0.13 to 0.92, the most of 10 tried that pile up no residue. Over the last 20 of 200 more cycles the mean growth is 0.92 with that haste, and 0.13 without."}}, "optB88-vdW": {"outcomes": {"50 to 275 °C": "no growth of MoSi2, with solid SiO2 favoured", "300 to 475 °C": "self-limited growth, with solid SiO2 favoured", "500 to 625 °C": "self-limited growth, with solid SiO2 favoured; a dose converts or removes nearly all of the main solid within reach, so the amounts may depend on that assumed depth", "650 °C": "self-limited growth; a dose converts or removes nearly all of the main solid within reach, so the amounts may depend on that assumed depth"}, "°C": [100, 150, 200, 250, 300, 350, 400], "Mo in a cycle": [0, 0.01, 0.0098, 0.047, 0.2, 0.65, 1.7], "Si in a cycle": [0, 0.02, 0.02, 0.094, 0.4, 1.3, 3.4], "Mo from the precursor alone": [0, 0, 0.026, 0, 0, 0, 0], "still_changing_in_the_last_cycle": "175 to 200 °C", "earlier_cycles_that_did_grow_where_the_last_doesn't,_if_ten_or_more": {"200 °C": 23, "225 °C": 12}, "at_275_°C_where_the_cycles_give_no_growth": {"left_on_each_nm2": {"O*": 16, "Si*": 14}, "most_limiting_step": "2 OH* → H2O* + O*, in the dose and purge of H2. Its barrier on the bare face is 0.26 eV. Made ten times faster both ways, it raises the growth a few cycles later from 0.1 to 1.2, the most of 12 tried that pile up no residue. Over the last 20 of 200 more cycles the mean growth is 1.2 with that haste, and 0.1 without."}}, "RPBE": {"outcomes": {"50 to 200 °C": "no growth of MoSi2, with solid SiO2 favoured", "225 to 475 °C": "self-limited growth, with solid SiO2 favoured", "500 °C": "self-limited growth", "525 to 600 °C": "self-limited growth; a dose converts or removes nearly all of the main solid within reach, so the amounts may depend on that assumed depth", "625 to 650 °C": "etching; a dose converts or removes nearly all of the main solid within reach, so the amounts may depend on that assumed depth"}, "°C": [100, 150, 200, 250, 300, 350, 400], "Mo in a cycle": [0, 0, 0.13, 1.1, 3.0, 3.8, 4.2], "Si in a cycle": [0, 0.0084, 0.26, 2.1, 5.9, 7.6, 8.5], "Mo from the precursor alone": [0, 0, 0.027, 0, 0, 0, -0.033], "earlier_cycles_that_did_grow_where_the_last_doesn't,_if_ten_or_more": {"200 °C": 17}, "at_200_°C_where_the_cycles_give_no_growth": {"left_on_each_nm2": {"Si*": 13, "O*": 6.1, "MoO2*": 2.0, "SiO*": 0.061}, "most_limiting_step": "MoO2* → MoO* + O*, in the dose and purge of H2. Its barrier on the bare face is 1.43 eV. Made ten times faster both ways, it raises the growth a few cycles later from 0.13 to 0.22, the most of 12 tried that pile up no residue. Over the last 20 of 200 more cycles the mean growth is 0.22 with that haste, and 0.13 without."}}, "rev-vdW-DF2, if every adsorbate crowds every other": {"50 °C": "no growth of MoSi2, with solid SiO2 favoured", "75 to 225 °C": "no growth of MoSi2", "250 to 300 °C": "no growth of MoSi2, with solid SiO2 favoured", "325 to 475 °C": "self-limited growth, with solid SiO2 favoured", "500 to 600 °C": "self-limited growth, with solid SiO2 favoured; a dose converts or removes nearly all of the main solid within reach, so the amounts may depend on that assumed depth", "625 to 650 °C": "self-limited growth; a dose converts or removes nearly all of the main solid within reach, so the amounts may depend on that assumed depth"}, "rev-vdW-DF2, if a metal atom can join or leave the film with one halogen, as at a kink": {"50 to 200 °C": "no growth of MoSi2, with solid SiO2 favoured", "225 to 375 °C": "self-limited growth, with solid SiO2 favoured", "400 to 600 °C": "self-limited growth, with solid SiO2 favoured; a dose converts or removes nearly all of the main solid within reach, so the amounts may depend on that assumed depth", "625 to 650 °C": "self-limited growth; a dose converts or removes nearly all of the main solid within reach, so the amounts may depend on that assumed depth"}}, "one_simulated_cycle": {"about": "Cycle 11 of rev-vdW-DF2's simulation at 325 °C, on each nm². Only the largest amounts are given.", "doses": [{"dose": "MoO2Cl2", "gases_given_off_less_taken_up": {"MoO2Cl2(g)": -3.1, "SiCl4(g)": 1.5, "MoOCl3(g)": 0.075, "SiCl2(g)": 0.025}, "left_after_its_purge": {"O*": 17, "SiO*": 3.9, "Si*": 0.11}, "change_in_solids": {"MoSi2(s)": 1.1, "Mo5Si3(s)": 0.38}}, {"dose": "SiH4", "gases_given_off_less_taken_up": {"H2(g)": 16, "SiH4(g)": -7.8}, "left_after_its_purge": {"O*": 17, "Si*": 5.5, "SiO*": 3.6}, "change_in_solids": {"MoSi2(s)": 1.9, "Mo5Si3(s)": -0.38}}, {"dose": "H2", "gases_given_off_less_taken_up": {"H2(g)": -6.4, "H2O(g)": 5.7, "SiH3OH(g)": 0.32}, "left_after_its_purge": {"O*": 12, "Si*": 6.3, "SiO*": 2.5}, "change_in_solids": {}}]}, "simulated_window_up_to_400_°C": {"rev-vdW-DF2": "none", "r²SCAN+rVV10": "none", "optB88-vdW": "none", "RPBE": "none", "agreement": "No functional has one.", "rev-vdW-DF2, if every adsorbate crowds every other": "none", "rev-vdW-DF2, if a metal atom can join or leave the film with one halogen, as at a kink": "none", "self-limited growth, without the window's other conditions": {"rev-vdW-DF2": "225 to 400 °C", "r²SCAN+rVV10": "300 to 325 and 400 °C", "optB88-vdW": "300 to 400 °C", "RPBE": "225 to 400 °C"}}}